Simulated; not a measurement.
{"formula": "(NO2)OsF6", "space_group": "Cmmm", "property": "refractive index and optical absorption", "method": {"name": "r²SCAN+rVV10 by independent particles, moved to HSE06's gap, without excitons, local fields, phonons or spin–orbit coupling", "program": "dft", "known_error": "We have no test on magnets, and in our tests on 54 other crystals with direct gaps over 1.2 eV, it missed the refractive index measured below the gap by 3% on average."}, "notes": ["Spin–orbit coupling, which is left out, may change the gap and this spectrum.", "The onsets share the error of HSE06's gap. In our one test on a magnet of a 4d or 5d metal HSE06's gap was about 2 eV wider than the measured one, and in 44 magnetic insulators of 3d metals it missed by 0.7 eV on average.", "The remaining notes are on the crystal's structure and ground state.", "Without a U, the gap in r²SCAN+rVV10 of a compound with moments on an open d shell can be several times too narrow.", "With spin–orbit coupling a gap in r²SCAN+rVV10 is usually too narrow, so it needn't be nearer the real one than the gap without.", "The magnetic orders were compared without spin–orbit coupling, which is strong on Os, and can change which is lowest.", "r²SCAN+rVV10 can choose the wrong magnetic order, or give one to a crystal that really has none."], "caution": "Some of these results are doubtful; see the notes after them.", "values": {"refractive_index_at_long_wavelengths": 1.66, "electronic_permittivity": 2.75, "refractive_index_at_589_nm": 1.68, "refractive_index_at_589_nm_by_polarisation": {"along a": 1.58, "along b": 1.84, "along c": 1.61}, "birefringence_at_long_wavelengths": 0.249, "birefringence_at_589_nm": 0.264, "abbe_number": 35, "onset_of_direct_absorption_at_1_per_μm_eV": 3.63, "onset_above_band_gap_eV": 0.03, "onset_of_direct_absorption_at_10_per_μm_eV": 3.8, "direct_absorption_at_589_nm_per_μm": 0, "efficiency_of_an_ideal_solar_cell_0.5_μm_thick_by_direct_absorption_percent": 0.7}, "structure": {"cell": {"a": 6.82, "b": 6.712, "c": 5.515}, "sites": [["Os", "2a", 0, 0, 0], ["N", "2c", 0.5, 0, 0.5], ["O", "4j", 0, 0.3339, 0.5], ["F", "4i", 0, 0.2803, 0], ["F", "8o", 0.192, 0, 0.247]], "relaxed_in": "r²SCAN+rVV10", "starting_structure": "a calculated one, made by putting other elements into a structure from the Materials Project or the Crystallography Open Database and relaxing it with the learned potential PET-OMat"}, "ground_state": {"method": "r²SCAN+rVV10", "program": "dft", "energy_above_hull_meV_per_atom": 0, "magnetic_order": "antiferromagnetic"}, "notes_on_the_results": {"notes": ["Every transition is moved up by 1.81 eV, which makes the least direct gap 3.61 eV, as in HSE06. That is also its band gap, to within 0.02 eV.", "The transition across r²SCAN+rVV10's least direct gap is forbidden or nearly so: its Kane energy 2|p|²/m is under 0.01 eV. No transition at that point up to 3.0 eV higher has a mean Kane energy of 1 eV.", "Some polarisation reaches 1 per μm at 3.61 eV, and at 3.76 eV all of them do, a spread of 0.15 eV. By axis, it is first reached at 3.76 eV along a, 3.61 eV along b and 3.67 eV along c.", "Up to 11 eV, the mean ε₂, smoothed by 0.1 eV, has 6 peaks, of which the lowest in energy and the most prominent are 0.41 at 3.8 eV, 6.4 at 7.2 eV, 0.68 at 8.9 eV and 6.8 at 9.8 eV.", "The shift exceeds the gap that it corrects, so the strength of the absorption near the edge is uncertain. Where that absorption is strong, the index is uncertain too, even at long wavelengths. In a magnet one shift for all transitions is crude, and those within an ion's own shell, which colour many such crystals, are missing. If p, d or f levels of Os form a band edge, spin–orbit coupling mixes them, which can brighten a weak or forbidden transition, though not one that parity forbids, and can shrink the spread between polarisations."]}, "run_times": {"this_property": ["HSE06 single point with band energies (20 atoms, 3×3×3 k-mesh, bands at 8 k-points, spin-polarised): 43 s on 16 vCPUs (AMD EPYC).", "r²SCAN+rVV10 single point with independent-particle optics (20 atoms, 144 k-points, 36-point k-mesh for the optics, 142 bands, k·p interpolation between the k-points, spin-polarised): 43 s on 16 vCPUs (Intel Xeon).", "r²SCAN+rVV10 single point with independent-particle optics (20 atoms, 144 k-points, 1 k-point for the optics, 38 empty bands, spin-polarised): 25 s on 16 vCPUs (Intel Xeon).", "Together these used 30 vCPU-minutes."]}}